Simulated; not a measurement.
{"formula": "RuAsTe", "space_group": "P2_1/c", "property": "Seebeck coefficient against doping and temperature", "of": {"carriers": "holes"}, "method": {"name": "Boltzmann equation at a constant relaxation time, on r²SCAN's bands with spin–orbit coupling", "program": "The DFT code and BoltzTraP2 26.3.1"}, "notes": ["BoltzTraP2 interpolated the bands from 395 k-points that symmetry leaves distinct, and misses further points near the edges by about 3 meV.", "Each mass is that of one parabolic band with as many holes and the same conductivity or Seebeck coefficient. Those are of the holes alone, and count the undoped crystal's own among them.", "The values without an axis are for grains of all orientations side by side. In so low a symmetry the axes are the conductivity's principal ones, which are found anew at each doping and temperature.", "While one sign of carrier conducts, the coefficient depends on how the relaxation time changes with energy, and not on its length. The second set of values has scattering in proportion to the density of states, which in doped crystals missed measurements by more, nearly always falling short, and sometimes had the wrong sign.", "Doping only moves the Fermi level in the static crystal's bands, which is crude at 10²¹ per cm³. Phonon drag and polarons are left out, and whether the crystal can be so doped or so heated isn't calculated."], "caution": "Some of these results are doubtful; see the notes after them.", "structure": {"cell": {"a": 6.396, "b": 6.327, "c": 6.439, "beta": 113.39}, "sites": [["Ru", "4e", 0.215, 0.009, 0.2056], ["As", "4e", 0.1462, 0.1436, 0.8309], ["Te", "4e", 0.344, 0.6247, 0.134]], "relaxed_in": "r²SCAN", "starting_structure": "a calculated one from the Materials Project"}, "values": {"net_doping_per_cm3": [1e+18, 1e+19, 1e+20, 1e+21], "seebeck_coefficient_microvolt_per_K": {"300 K": [545, 355, 212, 116], "600 K": [733, 536, 344, 175], "900 K": [312, 585, 397, 207]}, "seebeck_coefficient_with_scattering_by_density_of_states_microvolt_per_K": {"300 K": [409, 216, 51, 3], "600 K": [567, 370, 181, 46], "900 K": [112, 449, 267, 98]}, "seebeck_coefficient_by_axis_microvolt_per_K": {"best conducting": {"300 K": [527, 337, 230, 117], "600 K": [740, 543, 350, 174], "900 K": [290, 585, 398, 205]}, "second": {"300 K": [564, 375, 194, 108], "600 K": [718, 520, 330, 166], "900 K": [327, 575, 388, 199]}, "third": {"300 K": [546, 356, 213, 129], "600 K": [746, 549, 358, 189], "900 K": [333, 599, 412, 222]}}, "conductivity_over_relaxation_time_1e18_per_ohm_m_s": {"300 K": [0.031, 0.31, 2.7, 18], "600 K": [0.018, 0.18, 1.8, 15], "900 K": [0.023, 0.13, 1.3, 11]}, "conductivity_over_relaxation_time_by_axis_1e18_per_ohm_m_s": {"best conducting": {"300 K": [0.04, 0.39, 3.2, 25], "600 K": [0.023, 0.23, 2.3, 19], "900 K": [0.03, 0.17, 1.7, 15]}, "second": {"300 K": [0.035, 0.35, 3.2, 19], "600 K": [0.02, 0.2, 1.9, 15], "900 K": [0.023, 0.14, 1.3, 12]}, "third": {"300 K": [0.019, 0.18, 1.6, 11], "600 K": [0.011, 0.11, 1.1, 9.6], "900 K": [0.015, 0.088, 0.86, 7.9]}}, "undoped_seebeck_coefficient_microvolt_per_K": {"600 K": -281, "900 K": -250}, "undoped_seebeck_coefficient_with_scattering_by_density_of_states_microvolt_per_K": {"600 K": -357, "900 K": -351}, "undoped_seebeck_coefficient_by_axis_microvolt_per_K": {"best conducting": {"600 K": -325, "900 K": -272}, "second": {"600 K": -296, "900 K": -247}, "third": {"600 K": -153, "900 K": -207}}, "undoped_conductivity_over_relaxation_time_1e18_per_ohm_m_s": {"600 K": 0.00034, "900 K": 0.022}, "undoped_conductivity_over_relaxation_time_by_axis_1e18_per_ohm_m_s": {"best conducting": {"600 K": 0.00046, "900 K": 0.029}, "second": {"600 K": 0.00036, "900 K": 0.022}, "third": {"600 K": 0.0002, "900 K": 0.014}}, "undoped_carriers_of_each_sign_per_cm3": {"600 K": 6600000000000000.0, "900 K": 5.4e+17}, "fermi_level_below_the_valence_band_top_eV": {"300 K": [-0.08, -0.02, 0.05, 0.14], "600 K": [-0.28, -0.16, -0.03, 0.1], "900 K": [-0.48, -0.32, -0.14, 0.05]}, "conductivity_mass_in_electron_masses": {"300 K": [0.9, 0.92, 1.1, 1.5], "600 K": [1.5, 1.5, 1.6, 1.9], "900 K": [2.2, 2.2, 2.2, 2.5]}, "seebeck_mass_in_electron_masses": {"300 K": [1.5, 1.6, 2.3, 4.3], "600 K": [3.2, 3.2, 3.4, 3.8], "900 K": [3.4, 3.4, 3.4, 3.4]}, "highest_power_factor_over_relaxation_time_1e10_W_per_m_K2_s": {"300 K": 25, "600 K": 45, "900 K": 49}, "doping_at_that_power_factor_per_cm3": {"300 K": 1e+21, "600 K": 1e+21, "900 K": 1e+21}, "seebeck_coefficient_at_that_power_factor_microvolt_per_K": {"300 K": 116, "600 K": 175, "900 K": 207}, "gap_of_these_bands_eV": 1.04}, "ground_state": {"method": "r²SCAN", "program": "dft", "energy_above_hull_meV_per_atom": 0, "magnetic_order": "none"}, "notes_on_the_results": {"notes": ["The undoped crystal's own electrons and holes change the coefficient by 10 μV/K or more up to 10¹⁹ per cm³ at 900 K, and the second set's often at heavier doping and lower temperature too. Those values hang on the gap, and on giving electrons and holes the same relaxation time. r²SCAN usually makes a gap too narrow. HSE06 gives these bands a gap of 1.60 eV.", "The bands have a gap of 1.04 eV, against a gap of 1.08 eV without spin–orbit coupling.", "Within 0.3 eV of their top, the valence bands have maxima at the zone-boundary point k = (0.5, 0, 0) (one valley), at the zone-boundary point k = (0, 0.5, 0.5) (one valley, 0.07 eV lower), at the zone-boundary point k = (0, 0.5, 0.5) (one valley, 0.08 eV lower), at a point near k = (0.02, 0, 0.43) (2 valleys, 0.13 eV lower) and further off at other points. Here k is in the reciprocal axes of the conventional cell. Valleys with a barrier of under 15 meV between them count as one.", "The undoped values hang on the gap, and the coefficient above all on the assumption that electrons and holes have the same relaxation time. At 600 K they hold only for a perfect crystal, since a real one's defects can outnumber so few carriers. At 300 K the gap is too wide for the sums to give them.", "The highest power factor is sought among the dopings of 10¹⁷ to 10²¹ per cm³ that give the coefficient the carriers' own sign, and leave the Fermi level within 0.5 eV of the gap. At 300, 600 and 900 K it is still rising at one of those limits.", "The remaining notes are on the crystal's structure and ground state.", "Without spin–orbit coupling, a narrow gap in r²SCAN of a compound of Sb, Te, Hg or Tl can be too wide as well as too narrow."], "on_the_method": {"known_error": "In our only tests with gaps over 1 eV in r²SCAN, on three oxides and TiCoSb, whose gaps reach 2.2 eV, it fell short of all 14 measured coefficients, typically by a third."}}, "run_times": {"this_property": ["r²SCAN+SOC single point with band energies, 4 runs (12 atoms, 40 k-points): from 35 s (bands at 60 k-points) to 64 s (bands at 137 k-points) on 16 vCPUs (AMD EPYC), summing to 3.3 min.", "BoltzTraP2, band interpolation and Boltzmann transport (12 atoms, 14 bands, 395 irreducible k-points): 8 s on 4 vCPUs (Intel Xeon).", "BoltzTraP2, band interpolation and search for valleys (12 atoms, 14 bands, 395 irreducible k-points): 4 s on 4 vCPUs (Intel Xeon).", "Together these used 54 vCPU-minutes."]}}